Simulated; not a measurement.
{"formula": "BN", "space_group": "P6_3mc", "property": "effective masses", "method": {"name": "r²SCAN without spin–orbit coupling or phonons, as the bare bands' conductivity masses, averaged over each edge's carriers at 300 K", "program": "The DFT code and BoltzTraP2 26.3.1", "known_error": "In our tests against HSE06 with spin–orbit coupling, r²SCAN's mean masses were 8% off for the electrons of 12 semiconductors and 13% off for the holes of nine, which were mostly too light."}, "notes": ["A carrier's mass is the harmonic mean over directions.", "The distance to the next band is the least at one k-point, among the states within 0.1 eV of the edge.", "The remaining notes are on the crystal's structure and ground state.", "The gap in r²SCAN is typically 20 to 30% too narrow, by our tests."], "structure": {"cell": {"a": 2.544, "c": 4.208}, "sites": [["B", "2b", "1/3", "2/3", 0], ["N", "2b", "1/3", "2/3", 0.3746]], "relaxed_in": "r²SCAN", "starting_structure": "a calculated one from the Materials Project"}, "values": {"electron_mass_mₑ": 0.41, "electron_masses_by_direction_mₑ": {"in the ab plane": 0.5, "along c": 0.3}, "electron_density_of_states_mass_mₑ": 0.67, "effective_density_of_conduction_states_at_300_K_per_cm3": 1.4e+19, "conduction_bottom_at": "K", "distance_to_the_next_conduction_band_eV": "over 5", "hole_mass_mₑ": 0.92, "hole_masses_by_direction_mₑ": {"in the ab plane": 0.81, "along c": 1.3}, "hole_density_of_states_mass_mₑ": 1.5, "effective_density_of_valence_states_at_300_K_per_cm3": 4.6e+19, "valence_top_at": "Γ", "distance_to_the_next_valence_band_eV": 0.0}, "ground_state": {"method": "r²SCAN", "program": "dft", "energy_above_hull_meV_per_atom": 78, "magnetic_order": "none"}, "notes_on_the_results": {"notes": ["Electrons, whose edge lies at K: 0.50 mₑ in the ab plane and 0.30 along c, with a harmonic mean of 0.41. Their density-of-states mass, with all bands and valleys, is 0.67 mₑ. At the edge's own wavevector, the next band lies 8.71 eV higher. Among the states within 0.1 eV of the edge, that vertical distance falls to about 8.00 eV.", "Two bands meet at the valence top.", "The remaining notes are on the crystal's structure and ground state.", "The crystal lies 78 meV per atom above another structure of this formula, a measured one (COD 9008997) in space group P6_3/mmc, whose strongest bonds, judged by their lengths, form layers."]}, "run_times": {"this_property": ["r²SCAN single point with band energies, 5 runs (4 atoms, 486 k-points): from 2 s (bands at 116 k-points) to 4 s (bands at 320 k-points) on 4 vCPUs, summing to 16 s.", "BoltzTraP2, band interpolation and Boltzmann transport (4 atoms, 4 bands, 381 irreducible k-points): 18 s on 4 vCPUs (AMD EPYC).", "Together these used 2.3 vCPU-minutes."]}}